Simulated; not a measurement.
{"material": "amorphous Ta₆₀Zr₄₀ oxide", "family": "optical oxide films and glasses", "design": {"base": "Ta", "second": "Zr", "second_percent": 40, "third": null, "third_percent": 0, "fourth": null, "fourth_percent": 0}, "nominal_atomic_percent": {"O": 69.7, "Ta": 18.18, "Zr": 12.12}, "method": "The learned potential PET-MAD-S 1.6 cooled 6 melts of about 99 atoms (starting temperature 4100 to 4500 K) at 91 to 99 K/ps, with its pressure corrected to DFT's, to 45% of their starting temperature, and then to 300 K in a few ps. r²SCAN+rVV10 then relaxed each glass's atoms and volume at 0 K. Springs kept the hot anions from pairing. So fast a quench leaves more disorder than a real glass has, and the composition may really crystallise or unmix. VASP then calculated the cells in r²SCAN+rVV10 at one k-point, without spin. A cell counts as relaxed if no force is over 0.15 eV/Å. A learned potential proposes how the ions follow a strain or a field, and directions in which it slides are pinned. That can leave one cell's modulus a fifth too high. The moduli are Voigt's averages, an upper bound. Neighbours are counted within 1.32 times the cation's usual distance to its three nearest anions, and their means are over the cations. The mean bond length averages each kind of bond's median. The formation energy is from the elements' crystals and molecules, whose runs had their own cutoff and k-meshes, with no correction. The electrons' responses are plain r²SCAN's. The spectrum is of independent electrons on a finer mesh, with the empty bands raised by HSE06's shift. Tauc's line is fitted where α is 30,000 to 200,000 per cm, and no gap is given where it ends well below the cells' lowest transitions. The index is at 633 nm, from ε∞ in a finite field, with that spectrum's dispersion.", "check_against_measurements": {"summary": "Against measurements on dense films and bulk glasses of oxides and oxynitrides, this method's mean error, and its root-mean-square error in a change, were: density 1% low and 5% (45 cases); Young's modulus 18% low and 21% (29 cases); index 1% high and 3% (34 cases); dielectric constant κ 3% low and 37% (76 cases); Tauc gap 13% low and 23% (31 cases, and 1 with no value). Over amorphous materials of all sorts, they were 1% high and 2% for 50 bond lengths, and 1% high and 13% for 53 coordination numbers. No formation energy or thermal conductivity was compared.", "properties": {"density": {"bar": "met", "least_change_taken_as_resolved": "12%"}, "Young's modulus": {"bar": "missed, with an error in a change of 21% (23% among films), against a bar of 11% and 64% for predicting no change", "least_change_taken_as_resolved": "26%"}, "refractive index": {"bar": "missed, with an error in a change of 4.1% among films, against a bar of 3.5% and 19% for predicting no change", "least_change_taken_as_resolved": "7%"}, "dielectric constant κ": {"bar": "missed, with an error in a change of 37% (45% among films), against a bar of 15% and 90% for predicting no change", "least_change_taken_as_resolved": "57%"}, "Tauc gap": {"bar": "missed, with an error in a change of 23%, against a bar of 9% and 39% for predicting no change", "least_change_taken_as_resolved": "26%"}, "mean bond length": {"bar": "missed, with an error in a change of 2.7% among films, against a bar of 2% and 22% for predicting no change", "least_change_taken_as_resolved": "4%"}, "mean coordination number": {"bar": "missed, with an error in a change of 13% (15% among films), against a bar of 10% and 69% for predicting no change", "least_change_taken_as_resolved": "17%"}}}, "known_limit": "In the comparison with measurements, five of nine films with much La or Zr had a calculated κ of 1.6 to 1.8 times the measured one, though two of LaLuO₃ had a third too little. So a rise in κ that comes from adding either may not be real.", "density_g_per_cm3": {"mean": 6.821, "standard_error": 0.093, "cells": 6}, "youngs_modulus_gpa": {"mean": 110.434, "standard_error": 4.715, "cells": 6}, "refractive_index": {"mean": 2.128, "standard_error": 0.015, "cells": 4}, "static_dielectric_constant": {"mean": 19.05, "standard_error": 0.361, "cells": 4}, "tauc_gap_ev": {"mean": 4.759, "standard_error": 0.037, "cells": 4}, "mean_coordination": {"mean": 6.006, "standard_error": 0.094, "cells": 6}, "mean_bond_length_angstrom": {"mean": 2.039, "standard_error": 0.007, "cells": 6}, "formation_energy_ev_per_atom": {"mean": -3.261, "standard_error": 0.007, "cells": 6}, "reuss_lower_bound_on_youngs_modulus_gpa": 101.076, "neighbours": {"O": {"Ta": {"number": 1.502, "median_distance_angstrom": 1.973}, "Zr": {"number": 1.109, "median_distance_angstrom": 2.129}}, "Ta": {"O": {"number": 5.759, "median_distance_angstrom": 1.973}}, "Zr": {"O": {"number": 6.375, "median_distance_angstrom": 2.129}}}, "spectrum": {"note": "Near and below the gap it includes the defect states that so fast a quench leaves.", "photon_energy_ev": [3.8, 4.3, 4.8, 5.3, 5.8, 6.3, 6.8, 7.3, 7.8], "epsilon_2": [0.0, 0.0, 0.043, 0.654, 2.179, 4.114, 5.492, 5.835, 5.521]}, "notes_on_the_results": {"remarks": ["HSE06's highest filled and lowest empty levels at Γ, which may be a defect's, lie 4.78, 4.83, 4.62, 4.55 eV apart in the cells. It puts the six levels on each side of the gap 1.07 eV further apart, on average, than r²SCAN does.", "Tauc's line is fitted to the cells' mean r²SCAN spectrum of independent electrons, raised by that much, where α is 30,000 to 200,000 cm⁻¹. α first reaches 10,000 cm⁻¹ at 4.95 eV and 100,000 cm⁻¹ at 5.45 eV.", "The cells' own indices are 2.134, 2.084, 2.155, 2.136, and those cells' mean density is 6.861 g/cm³."]}, "run_times": ["melt and quench on the learned potential PET-MAD-S 1.6 (with VASP's single points, to correct its pressure), 6 runs (99 atoms): 5,823 to 7,791 s each on 4 vCPUs (AMD EPYC, Intel Xeon).", "r²SCAN+rVV10 relaxation in VASP, 6 runs (99 atoms): 301 to 1,187 s each on 16 vCPUs (AMD EPYC, Intel Xeon).", "r²SCAN response to a field in VASP, 4 runs (99 atoms): 1,424 to 2,601 s each on 16 vCPUs (AMD EPYC, Intel Xeon).", "r²SCAN+rVV10 force constants in VASP, 4 runs (99 atoms): 466 to 764 s each on 16 vCPUs (AMD EPYC, Intel Xeon).", "r²SCAN+rVV10 elastic constants in VASP, 6 runs (99 atoms): 778 to 1,481 s each on 16 vCPUs (AMD EPYC).", "HSE06 levels in VASP, 4 runs (99 atoms): 163 to 409 s each on 16 vCPUs (AMD EPYC, Intel Xeon).", "r²SCAN optical spectrum in VASP, 4 runs (99 atoms): 481 to 1,045 s each on 16 vCPUs (AMD EPYC, Intel Xeon)."]}